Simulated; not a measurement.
{"formula": "SnTe", "space_group": "Fm-3m", "property": "the thermal expansion, the Grüneisen parameter, and the volume and bulk modulus when warm", "method": {"name": "quasi-harmonic phonons, starting from the crystal as relaxed in r²SCAN+rVV10", "program": "The DFT code; the learned potential PET-OMAD; the learned potential PET-MAD; the learned potential PET-OMat", "settings": {"functional": "r2SCAN", "axes": false}, "run_in": "r²SCAN+rVV10", "by_quantity": ["bulk modulus: r²SCAN+rVV10, Reuss's bound at 300 K", "Grüneisen parameter, linear thermal expansion: r²SCAN+rVV10, quasi-harmonic to first order, at 300 K", "heat capacity: r²SCAN+rVV10, quasi-harmonic to first order, at constant pressure, with the electrons' part, if any, at 300 K"], "in_general": "Phonons at a few wavevectors are calculated with the crystal pulled and pushed, after relaxing it in the chosen functional. Grüneisen's relation gives the expansion, at the volume of 0 K. Further anharmonicity and magnetic disorder are left out. For 50 simple crystals at 300 K, PBEsol and r²SCAN were typically 5–10% off measurement, and one time in ten a quarter off (Adachi, 2009; Corruccini and Gniewek, 1961; others). The DFT code gives the forces and stresses. Our own scripts take the compliance and the phonons by finite differences, and sum over the modes. Learned potentials, on structures that they relaxed, usually guide the choice of wavevectors and swelling.", "caveats": ["Learned potentials only chose its wavevectors and screened its stability.", "Here the full approximation takes each frequency as a straight line in the strain. In our test on seven cubic crystals, a fifth to a third of its rise over the first-order value came from that simplification.", "This first-order formula was chosen here over the full quasi-harmonic one because it matched measured expansions better, and this crystal may have been among those compared."]}, "caution": "Some of these results are doubtful; see the notes after them.", "values": {"mean_linear_thermal_expansion_at_300_K_by_r²SCAN+rVV10_in_10⁻⁶/K": 24.6, "mean_linear_thermal_expansion_from_300_to_1000_K_by_r²SCAN+rVV10_in_10⁻⁶/K": null, "mean_Grüneisen_parameter_at_300_K_by_r²SCAN+rVV10": 2.63, "thermal_pressure_coefficient_at_300_K_by_r²SCAN+rVV10_in_MPa/K": 3.38, "Reuss_bulk_modulus_at_300_K_by_r²SCAN+rVV10_in_GPa": "42.7 (and 46.5 at 0 K without vibrations)", "heat_capacity_at_constant_pressure_at_300_K_by_r²SCAN+rVV10_in_J/(K·mol_of_atoms)": 26.1, "volume_at_300_K_with_vibrations_by_r²SCAN+rVV10_in_Å³_per_atom": "32.43 (and 31.70 without them)", "mean_linear_thermal_expansion_at_300_K_in_the_full_quasi-harmonic_approximation_by_r²SCAN+rVV10_in_10⁻⁶/K": 32.9, "share_of_the_positive_part_of_the_expansion_at_300_K_that_modes_with_a_negative_Grüneisen_parameter_cancel_by_r²SCAN+rVV10_in_%": 0}, "structure": {"cell": {"a": 6.33}, "sites": [["Sn", "4a", 0, 0, 0], ["Te", "4b", 0.5, 0.5, 0.5]], "relaxed_in": "r²SCAN+rVV10", "starting_structure": "a measured one from the Crystallography Open Database"}, "notes_on_the_results": {"notes": ["Thermal expansion, quasi-harmonic to first order, in the DFT code with r²SCAN+rVV10. The phonons are frozen waves at 12 special wavevectors, in supercells of up to 12 atoms, with the crystal pulled and pushed by up to 0.8%. The wavevectors were chosen by the learned potentials PET-OMAD and PET-MAD, which give 21.3 and 38.0 × 10⁻⁶/K for the mean coefficient, on structures that the potentials relaxed and DFT didn't. To judge by them, this set may miss the mean coefficient by 3.6 × 10⁻⁶/K.", "At 300 K the mean linear coefficient is 24.6 × 10⁻⁶/K. The mean coefficient is 22.6 at 100 K, 24.3 at 200 K, 24.7 at 400 K, 24.7 at 500 K and 24.7 at 700 K. By 1000 K its mean length has changed by over 1.7%, beyond which this first-order theory isn't trusted. At face value, and if the crystal stays solid, it gives 24.7 at 1000 K, 24.6 at 1300 K and an average of 24.7 from 300 to 1000 K, which isn't counted as a result. The modes and the stiffness are kept as at 0 K, so a real crystal's coefficient usually rises further when hot.", "At 300 K the coefficient is the mean Grüneisen parameter, 2.63, times the heat capacity, 1.29 J/(K cm³), over three times the bulk modulus, 45.9 GPa by Reuss's bound, all at the volume that zero-point motion gives at 0 K. The first two multiply to the thermal pressure coefficient, by which the pressure rises at fixed volume: 3.38 MPa/K. The full quasi-harmonic approximation, which lets the crystal soften as it swells, gives 32.9 × 10⁻⁶/K, which is no surer. Here the full approximation takes each frequency as a straight line in the strain. In our test on seven cubic crystals, a fifth to a third of its rise over the first-order value came from that simplification.", "The lowest third of the modes, at 49 cm⁻¹ on average and with 73% of their kinetic energy on Sn, have a Grüneisen parameter of 2.76, and add 8.6 × 10⁻⁶/K to the mean coefficient. For the middle third (77 cm⁻¹, 61% on Te) those are 3.26 and 10.2, and for the highest (107 cm⁻¹, 62% on Te) 1.89 and 5.8. In our test, a finer set of wavevectors typically moved such a parameter by under 0.1, but by up to 0.4, and a frequency by up to 6%. The electrons add −0.1 × 10⁻⁶/K to the mean coefficient. Modes with a negative Grüneisen parameter cancel under 1% of what the rest adds.", "Zero-point motion changes the static crystal's volume by +0.39%, and warming to 300 K by a further +1.89%, which makes 32.43 Å³ per atom. That takes the bulk modulus from the static crystal's 46.5 GPa to 42.7. The heat capacity at 300 K is 24.6 J/(K·mol of atoms) at constant volume, and 26.1 at constant pressure.", "The calculated modes' frequencies follow, in cm⁻¹ at the volume of 0 K, with each one's Grüneisen parameter under an even pressure in brackets. At q = (1/6, 1/6, 1/6), which stands for 3.7% of the zone: 2 × 32 (3.32), 47 (1.23), 2 × 79 (4.14), 132 (1.42). At L, which stands for 1.9% of the zone: 2 × 76 (2.50), 2 × 101 (1.68), 109 (1.45), 124 (1.24). At q = (1/3, 0, 0), which stands for 3.7% of the zone: 2 × 22 (3.03), 2 × 46 (12), 69 (2.02), 122 (1.23). At q = (1/2, 1/6, 1/6), which stands for 11.1% of the zone: 43 (1.71), 47 (1.31), 77 (3.09), 78 (4.17), 97 (1.95), 121 (1.51). At q = (2/3, 1/3, 1/3), which stands for 14.8% of the zone: 65 (2.15), 67 (2.29), 85 (1.27), 96 (2.31), 102 (1.93), 123 (1.70). At q = (1/2, 1/2, 1/6), which stands for 11.1% of the zone: 53 (1.18), 72 (2.75), 82 (3.72), 100 (1.66), 103 (1.60), 119 (1.42). At q = (1/3, 1/3, 0), which stands for 7.4% of the zone: 32 (−0.09), 56 (2.81), 62 (7.65), 78 (1.59), 98 (2.18), 128 (1.32). At q = (5/6, 1/6, 1/6), which stands for 11.1% of the zone: 46 (2.38), 50 (2.51), 63 (0.82), 77 (4.32), 84 (3.78), 94 (3.08). At X, which stands for 1.9% of the zone: 2 × 31 (7.95), 45 (4.91), 2 × 63 (5.77), 78 (4.29). At q = (2/3, 1/3, 0), which stands for 14.8% of the zone: 42 (1.11), 63 (2.61), 68 (6.37), 83 (1.22), 99 (2.23), 111 (1.83). At q = (5/6, 1/2, 1/6), which stands for 11.1% of the zone: 53 (1.80), 57 (1.43), 77 (3.48), 85 (3.59), 102 (1.58), 102 (2.18). At q = (1, 1/3, 0), which stands for 7.4% of the zone: 41 (3.07), 47 (3.86), 70 (5.53), 74 (4.65), 74 (1.47), 102 (2.22). Here q is in the reciprocal axes of the conventional cell.", "In DFT the crystal is stable at the wavevectors that were calculated, near the volume that zero-point motion gives it. The electrons are smeared by 0.25 eV, which can hide an instability that comes from states near the Fermi level. The crystal is stable throughout the zone in the learned potentials PET-OMAD and PET-MAD, on structures that the potentials relaxed and DFT didn't. But in the learned potential PET-OMat, which relaxes the structure in place of DFT, the crystal has an imaginary mode of 25i cm⁻¹ at rest or under a slight strain. None of the distortions that DFT tried, frozen in with nothing relaxed, lowers its energy noticeably. If it has a very soft mode after all, DFT's wavevectors miss what that adds. Left out are defects, melting and other changes of phase, and any anharmonicity beyond the modes' shift with strain."], "on_the_method": {"caveats": ["The crystal is stable throughout the zone in the learned potentials PET-OMAD and PET-MAD, on structures that the potentials relaxed and DFT didn't. But in the learned potential PET-OMat, which relaxes the structure in place of DFT, the crystal has an imaginary mode of 25i cm⁻¹ at rest or under a slight strain.", "For the middle third (77 cm⁻¹, 61% on Te) those are 3.26 and 10.2, and for the highest (107 cm⁻¹, 62% on Te) 1.89 and 5.8. In our test, a finer set of wavevectors typically moved such a parameter by under 0.1, but by up to 0.4, and a frequency by up to 6%."]}}, "run_times": {"this_calculation": ["The learned potential PET-OMAD, relaxation, and quasi-harmonic phonons in supercells (2-atom unit cell): 26 s on 4 vCPUs (AMD EPYC).", "The learned potential PET-MAD, relaxation, and quasi-harmonic phonons in supercells (2-atom unit cell): 30 s on 4 vCPUs (AMD EPYC).", "The learned potential PET-OMat, relaxation, and quasi-harmonic phonons in supercells (2-atom unit cell): 28 s on 4 vCPUs (AMD EPYC).", "The learned potential PET-MAD, search for soft phonons and shears in small supercells, with nothing relaxed (2-atom unit cell, 11 irreducible q-points): 21 s on 4 vCPUs (AMD EPYC).", "The learned potential PET-OMat, search for soft phonons and shears in small supercells, with nothing relaxed (2-atom unit cell, 11 irreducible q-points): 17 s on 4 vCPUs (AMD EPYC).", "r²SCAN+rVV10 single point, 19 runs: from 4 s (2 atoms, 9×9×9 k-mesh) to 93 s (4 atoms, 240 k-points) on 4 vCPUs (Intel Xeon), summing to 8.4 min.", "r²SCAN+rVV10 single point, 32 runs (12 atoms): from 34 s to 2.3 min (both of those: 96 k-points) on 16 vCPUs, summing to 33 min.", "Together these used 9.4 vCPU-hours."]}}